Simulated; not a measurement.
{"formula": "NbCoZn", "space_group": "P-62m", "property": "orbital make-up of the electronic states", "method": {"name": "r²SCAN, with Löwdin's projections of the states", "program": "our DFT code", "known_error": "In our tests on 61 crystals, our DFT code and VASP agreed within 0.05 eV on a centre and 1 point on a share nine times in ten, but another choice of orbitals often changes a share by 10 to 60% of itself, and typically moves a centre by 0.1 eV, or by 0.3 for an early metal's d and 0.7 for a metal's p."}, "notes": ["Our DFT code projects the states on free atoms' orbitals, made orthogonal by Löwdin's method, and our own script averages over energy, so counts and shares are approximate.", "A shell's centre is the mean energy of the middle 80% of its filled states, over all its element's atoms, and its marks are the means around their 10% and 90% points. Its count includes its share of the bonds, so a formally empty shell has one too.", "In our tests against measurement (in arXiv:1505.05245 and arXiv:2007.11150), r²SCAN put the d states of Zn and Cd 1.6 to 3.2 eV too high.", "Energies are from the Fermi level, and states are counted down to −12 eV, or −17 for Nb 4d and Zn 3d. A shell may have gaps between its marks, so its centre is a mean and needn't be a level. Weight in a distant band can pull a mark far out, and the centre too.", "Densities of states are of both spins, and are converged to about 5%, except beside narrow peaks and in dips. Those at the Fermi level are averaged over about 0.1 eV, so beside a steep edge they take in its tail.", "The rest of the states lies in shells that aren't named, such as most elements' outer s, or in no orbital, as between the atoms. Most metals' empty p shells aren't projected on, so their neighbours' counts and shares take in part of that weight.", "The remaining notes are on the crystal's structure and ground state.", "r²SCAN puts the magnetic metals Cr, Fe and Co too low in energy beside many of their compounds, so one that has been made can seem unstable, most of all where that element is among its competing phases.", "r²SCAN can give a metal moments that are too large, or that the real one lacks, and can choose the wrong order."], "caution": "The crystal's structure or ground state is in some doubt; see the notes after the results.", "values": {"filled_shells": {"Nb 4d": {"electrons_per_atom": 4.6, "centre_eV": -2.46, "lower_mark_eV": -5.4, "upper_mark_eV": -0.6}, "Co 3d": {"electrons_per_atom": 7.9, "centre_eV": -2.12, "lower_mark_eV": -3.7, "upper_mark_eV": -0.8}, "Zn 3d": {"electrons_per_atom": 9.9, "centre_eV": -7.3, "lower_mark_eV": -7.5, "upper_mark_eV": -6.9}}, "states_at_the_fermi_level_per_eV_per_atom": 0.42, "mean_states_per_eV_per_atom_in_ranges_from_the_fermi_level": {"−1.5 to 0 eV": 0.91, "−0.3 to 0 eV": 0.53, "0 to 0.3 eV": 0.76, "0 to 1.5 eV": 0.67}, "shares_at_the_fermi_level_percent": {"Nb 4d": 38, "Co 3d": 37, "Zn 3d": 1, "the rest": 25}, "states_at_the_fermi_level_per_eV_per_atom_of_its_element": {"Nb 4d": 0.48, "Co 3d": 0.46, "Zn 3d": 0.009}}, "structure": {"cell": {"a": 6.891, "c": 3.041}, "sites": [["Nb", "3f", 0.3865, 0, 0], ["Co", "1a", 0, 0, 0], ["Co", "2d", "1/3", "2/3", 0.5], ["Zn", "3g", 0.7241, 0, 0.5]], "relaxed_in": "r²SCAN", "starting_structure": "a calculated one from the Alexandria database"}, "ground_state": {"method": "r²SCAN", "program": "our DFT code", "energy_above_hull_meV_per_atom": 106, "magnetic_order": "ferrimagnetic", "kind_of_order_is_decided_in_this_method": false}, "notes_on_the_results": {"notes": ["Within 1.5 eV of the Fermi level the density of states, per eV and atom and averaged over about 0.1 eV, is highest (1.54) at the lower end of that range. Within 1.5 eV of the Fermi level it is lowest (0.40) at +0.55 eV.", "The remaining notes are on the crystal's structure and ground state.", "The magnetic order is undecided, since most of the net moment is that of Co spins, alone or in chains or layers, on which the other spins' couplings largely cancel, and no order was obtained that differs only in that these alternate."]}, "run_times": {"this_property": ["Our DFT code, r²SCAN single point with density of states (9 atoms, 432 k-points, 2,662-point k-mesh for the density of states, spin-polarised): 80 s on 16 vCPUs (AMD EPYC)."]}}